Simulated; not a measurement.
{"formula": "LiCuSe", "space_group": "Pnma", "property": "refractive index and optical absorption", "method": {"name": "r²SCAN by independent particles, moved to HSE06's gap, without excitons, local fields, phonons or spin–orbit coupling", "program": "dft", "known_error": "In our tests on 54 crystals with direct gaps over 1.2 eV, it missed the refractive index measured below the gap by 3% on average, while Abbe numbers were about a quarter too high, and absorption near the edge was often only half the measured."}, "notes": ["The onsets share the error of HSE06's gap. In our tests on 80 compounds of Cu or Ag, HSE06 missed the measured gap by 0.35 eV on average, and was usually too narrow.", "The remaining notes are on the crystal's structure and ground state.", "r²SCAN puts Cu's and Ag's filled d levels too high, so such a compound's gap is typically 0.6 to 1.1 eV too narrow, and can close."], "caution": "Some of these results are doubtful; see the notes after them.", "structure": {"cell": {"a": 6.639, "b": 3.892, "c": 7.254}, "sites": [["Li", "4c", 0.038, 0.25, 0.176], ["Cu", "4c", 0.1173, 0.25, 0.5545], ["Se", "4c", 0.2483, 0.25, 0.8767]], "relaxed_in": "r²SCAN", "starting_structure": "a calculated one from the Alexandria database"}, "values": {"refractive_index_at_long_wavelengths": 2.74, "electronic_permittivity": 7.52, "refractive_index_at_589_nm": 3.07, "refractive_index_at_589_nm_by_polarisation": {"along a": 3.03, "along b": 3.01, "along c": 3.16}, "birefringence_at_long_wavelengths": 0.069, "birefringence_at_589_nm": 0.151, "abbe_number": null, "onset_of_direct_absorption_at_1_per_μm_eV": 1.85, "onset_above_band_gap_eV": 0.11, "onset_of_direct_absorption_at_10_per_μm_eV": 2.89, "direct_absorption_at_589_nm_per_μm": 2.8, "efficiency_of_an_ideal_solar_cell_0.5_μm_thick_by_direct_absorption_percent": 24.7}, "ground_state": {"method": "r²SCAN", "program": "dft", "energy_above_hull_meV_per_atom": 29, "magnetic_order": "none"}, "notes_on_the_results": {"notes": ["Every transition is moved up by 0.67 eV, which makes the least direct gap 1.74 eV, as in HSE06. That is also its band gap.", "The transition across r²SCAN's least direct gap, at Γ, is allowed: its Kane energy 2|p|²/m is 1.32 eV, as a mean over polarisations (0.00 along a, 4.0 along b and 0.00 along c). Another strong transition lies only 0.15 eV higher, and isn't counted.", "Some polarisation reaches 1 per μm at 1.75 eV, and at 2.20 eV all of them do, a spread of 0.44 eV. By axis, it is first reached at 1.90 eV along a, 1.75 eV along b and 2.20 eV along c.", "Up to 9 eV, the mean ε₂, smoothed by 0.1 eV, has peaks of 7.8 at 4.1 eV, 9.6 at 6.7 eV and 9.1 at 7.6 eV.", "Light of 589 nm lies above the direct gap, so the index there is the real part of a complex one, which we haven't tested and which can change fast with the wavelength. The mean index rises by 0.1584 from 656 to 486 nm, for an Abbe number of 13.1, which doesn't count, since the crystal absorbs at or near those wavelengths.", "Sunlight (AM1.5G) offers 21.4 mA/cm² above the band gap of 1.74 eV, of which a film 500 nm thick on a mirror, with no reflection at its front, absorbs 18.7. With only the radiative loss of a perfect absorber with that gap, a film's efficiency would be 24.7%."]}, "run_times": {"this_property": ["HSE06 single point with band energies (12 atoms, 108 k-points, bands at 3 k-points): 53 s on 16 vCPUs (Intel Xeon).", "r²SCAN single point with independent-particle optics (12 atoms, 90 k-points, 45-point k-mesh for the optics, 116 bands, k·p interpolation between the k-points): 34 s on 4 vCPUs (Intel Xeon).", "r²SCAN single point with independent-particle optics (12 atoms, 90 k-points, 1 k-point for the optics, 17 empty bands): 14 s on 4 vCPUs (Intel Xeon).", "Together these used 17 vCPU-minutes."]}}